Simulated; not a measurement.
{"formula": "Cd8Te7Se", "space_group": "F-43m", "property": "quasiparticle band gap", "method": {"name": "G₀W₀ from r²SCAN, without phonons or spin–orbit coupling, but for the values that name the coupling", "program": "dft", "known_error": "In our tests on 16 semiconductors with heavy atoms, none an oxide, G₀W₀ from r²SCAN missed the measured band gap by 0.2 eV on average without spin–orbit coupling, and by 0.13 with it."}, "notes": ["Whether the gap is direct is left open, since the calculated cell is nearly 8 copies of a smaller one, whose bands it folds together.", "For the gap with spin–orbit coupling, each band edge is moved as the coupling moves it in r²SCAN.", "The DFT code gives the quasiparticle levels, and our own scripts extrapolate them in plane waves and k-points and interpolate them onto a denser mesh of k-points."], "caution": "The crystal's structure or ground state is in some doubt; see the notes after the results.", "structure": {"cell": {"a": 12.931}, "sites": [["Cd", "16e", 0.1254, 0.1254, 0.1254], ["Cd", "16e", 0.6201, 0.6201, 0.6201], ["Te", "4a", 0, 0, 0], ["Te", "24g", 0.5011, 0.25, 0.25], ["Se", "4b", 0.5, 0.5, 0.5]], "relaxed_in": "r²SCAN+rVV10", "starting_structure": "an ordered model of a disordered alloy, made by putting other elements into a structure from the Materials Project or the Crystallography Open Database and relaxing it with the learned potential PET-OMat"}, "values": {"band_gap_eV": 1.6, "gap_type": null, "least_direct_gap_eV": null, "numerical_error_eV": 0.07, "quasiparticle_weight_at_valence_top": 0.77, "quasiparticle_weight_at_conduction_bottom": 0.79, "gap_between_the_same_states_in_r²SCAN_eV": 1.02, "gap_between_the_same_states_with_bare_exchange_eV": 6.3, "band_gap_with_spin_orbit_eV": 1.35}, "ground_state": {"method": "r²SCAN+rVV10", "program": "dft", "energy_above_hull_meV_per_atom": 7, "band_gap_eV": 0.98, "band_gap_with_spin_orbit_eV": 0.73, "magnetic_order": "none"}, "notes_on_the_results": {"notes": ["G₀W₀ starts from r²SCAN without rVV10, whose gap on this structure is 1.02 eV.", "On 27 k-points, with the screening and the empty bands cut off at 100 eV, G₀W₀'s gap is an unconverged 1.49 eV. Extrapolating the mesh, from 16 and 27 points, changes that by +0.05 eV. Extrapolating the basis, by runs with harder PAW files and cutoffs of up to 260 eV on a coarser mesh, and by a remainder that is fitted to higher cutoffs in small cells, changes it by +0.06 eV. The numerical error is about ±0.07 eV, mostly from the basis.", "The remaining notes are on the crystal's structure and ground state.", "The ground state's band edges weren't searched for again with spin–orbit coupling, so its gap with that may be too wide."]}, "run_times": {"this_property": ["G₀W₀@r²SCAN quasiparticle energies with their ground state, 3 runs (16 atoms): from 24 s (1 k-point, 2,746 bands, 165 eV screening cutoff) to 90 s (16 k-points, 1,372 bands, 100 eV screening cutoff) on 16 vCPUs, summing to 2.8 min.", "G₀W₀@r²SCAN quasiparticle energies with their ground state, 2 runs (16 atoms, 1 k-point): 19 s (1,372 bands, 100 eV screening cutoff) and 31 s (1,465 bands, 105 eV screening cutoff) on 4 vCPUs (AMD EPYC).", "G₀W₀@r²SCAN quasiparticle energies with their ground state (16 atoms, 1 k-point, 5,290 bands, 260 eV screening cutoff): 1.8 min on 60 vCPUs (Intel Xeon).", "r²SCAN+rVV10 single point with band energies (16 atoms, 4×4×4 k-mesh, bands at 4 k-points): 16 s on 4 vCPUs (AMD EPYC 9R45).", "r²SCAN single point, 2 runs (16 atoms): 13 s (16 k-points) and 24 s (4×4×4 k-mesh) on 4 vCPUs (AMD EPYC).", "r²SCAN single point with band energies, 2 runs (16 atoms, 16 k-points): 15 s (bands at 2 k-points) and 37 s (bands at 22 k-points) on 4 vCPUs (AMD EPYC).", "r²SCAN+SOC single point with band energies (16 atoms, 16 k-points, with a search for the band edges over many further k-points): 23 s on 16 vCPUs (AMD EPYC).", "Together these used 2.8 vCPU-hours."]}}